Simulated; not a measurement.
{"formula": "Na4UZr3Te8", "space_group": "R-3m", "property": "electric field gradients and quadrupole couplings", "method": {"name": "r²SCAN+rVV10", "program": "dft", "known_error": "These runs use the DFT code's usual PAW data, as the ground state did."}, "notes": ["The gradients are for atoms at rest. Vzz is the tensor's principal value of largest size. A coupling is the size of eQVzz/h, for the isotope's tabulated quadrupole moment Q (Stone, IAEA, INDC(NDS)-0833, 2021). A site's number counts its element's sites in the structure's order.", "Spin–orbit coupling is left out, which can move the gradients at and beside U and Te. In our tests it moved some heavy elements' by next to nothing, and Bi's in Bi₂Se₃ by over half.", "The gradients are those of the magnetic state, whose order, uneven filling of the orbitals or slight distortion can give a site a gradient or an asymmetry that the structure's symmetry forbids. Where it makes a site's atoms differ, the largest is given. An NQR line leaves out the hyperfine field of that order, which would split it.", "The remaining notes are on the crystal's structure and ground state.", "A partly filled 5f shell has several states in r²SCAN, and a calculation can end in one that is up to 0.1 eV per atom above the lowest, with another gap and another ranking of the magnetic orders. In our tests, r²SCAN's volumes for metals with moments on uranium ran from 4% too small to 7% too large.", "Spin–orbit coupling, which is left out, splits the 5f bands of uranium, and DFT can miss strong correlation in them, so the real states at the Fermi level may be quite different.", "r²SCAN+rVV10 can give a metal moments that are too large, or that the real one lacks, and can choose the wrong order."], "caution": "Some of these results are doubtful; see the notes after them.", "structure": {"cell": {"a": 8.331, "c": 22.936}, "sites": [["Na", "3a", 0, 0, 0], ["Na", "9e", 0.5, 0, 0], ["U", "3b", 0, 0, 0.5], ["Zr", "9d", 0.5, 0, 0.5], ["Te", "6c", 0, 0, 0.242], ["Te", "18h", 0.1598, 0.8402, 0.0885]], "relaxed_in": "r²SCAN+rVV10", "starting_structure": "a calculated one from the Alexandria database"}, "values": {"sites": {"Na1": {"Vzz_1e21_V_per_m2": -0.12, "asymmetry": 0.0, "Vzz_axis": "along c", "isotope": "23Na", "quadrupole_coupling_size_MHz": 0.29, "highest_NQR_line_MHz": 0.145}, "Na2": {"Vzz_1e21_V_per_m2": -0.12, "asymmetry": 0.56, "Vzz_axis": "at 46° to its shortest bond (to Te)", "isotope": "23Na", "quadrupole_coupling_size_MHz": 0.309, "highest_NQR_line_MHz": 0.162}, "U": {"Vzz_1e21_V_per_m2": null}, "Zr": {"Vzz_1e21_V_per_m2": -2.66, "asymmetry": 0.96, "isotope": "91Zr", "quadrupole_coupling_size_MHz": 11.3, "highest_NQR_line_MHz": 3.01}, "Te1": {"Vzz_1e21_V_per_m2": null}, "Te2": {"Vzz_1e21_V_per_m2": -8.68, "asymmetry": 0.0}}}, "ground_state": {"method": "r²SCAN+rVV10", "program": "dft", "energy_above_hull_meV_per_atom": 27, "magnetic_order": "antiferromagnetic", "kind_of_order_is_decided_in_this_method": false}, "notes_on_the_results": {"notes": ["In 10²¹ V/m², Vzz comes out as −5.72 (asymmetry 0.00) at U. That isn't given as a value, since the f shell may be partly filled, and this calculation can't be relied on for which of its orbitals are filled.", "In 10²¹ V/m², Vzz comes out as +0.19 (asymmetry 0.00) at Te1. That isn't given as a value, since it changes much with the k-points.", "At Zr and Te2, a coarser mesh of k-points may change the gradient by up to a quarter, or by 0.04 × 10²¹ V/m² where it is small.", "Where the asymmetry is near 1, Vzz's sign and axis say little.", "The remaining notes are on the crystal's structure and ground state.", "The ground state's moments on uranium are the spins alone, without the orbital moments that spin–orbit coupling brings. The real moments on uranium, and their order, may be quite different, and in many such metals they vanish.", "The magnetic order is undecided, since the lowest states are too close to rank with confidence."]}, "run_times": {"this_property": ["r²SCAN+rVV10 single point with electric field gradients (32 atoms, 196 k-points, spin-polarised): 2.7 min on 16 vCPUs (Intel Xeon).", "r²SCAN+rVV10 single point with electric field gradients on a coarser k-mesh as a check (32 atoms, 64 k-points, spin-polarised): 32 s on 16 vCPUs (Intel Xeon).", "Together these used 51 vCPU-minutes."]}}